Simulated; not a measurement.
{"formula": "CeBiNpN2", "space_group": "I4mm", "property": "relaxed structure and formation energy", "method": {"name": "r²SCAN", "program": "dft", "known_error": "On compounds of Pa to Cm in our tests, with or without rVV10, it missed over 50 measured formation enthalpies by 0.07 to 0.08 eV per atom and 147 volumes by 2.2% on average."}, "notes": ["A learned potential took the relaxation's first steps, and DFT finished it. No distortion of lower symmetry was looked for, except any that an order of spins or orbitals brings, so the crystal may be unstable against one.", "The values with spin–orbit coupling rest on a further run, with no atom moved and the spins started along c. All the others leave it out. With Pa to Cm we haven't tested the coupling's effect on the formation energy against measurement, and it can differ much between functionals and between programs.", "The hull is built from a list of measured and predicted phases of these elements, in the same method. Most of those were relaxed by a learned potential and then loosely by DFT, which in a few left the potential's cell as it was.", "In our tests the cohesive energies of Th to Cm missed by up to 1 eV per atom.", "Without spin–orbit coupling, which lowers free atoms of Tl, Pb, Bi and Po, the cohesive energy is too high.", "The states at the Fermi level are averaged over about 0.1 eV.", "Our list of phases has no other structure of this formula, so none was compared.", "r²SCAN leaves the 4f electron of trivalent Ce at the Fermi level, which can make an insulator a metal. A partly filled 4f shell has several states in r²SCAN, and a calculation can end in one that is up to 0.1 eV per atom above the lowest.", "A partly filled 5f shell has several states in r²SCAN, and a calculation can end in one that is up to 0.1 eV per atom above the lowest, with another gap and another ranking of the magnetic orders. In our tests, r²SCAN's volumes for metals with moments on uranium, plutonium or americium ran from 6% too small to 15% too large.", "The moments on neptunium are the spins alone, without the orbital moment, which opposes the spin and is usually as large or larger. The real moments on neptunium, and their order, may be quite different, and in many such metals they vanish.", "Neptunium has no stable isotope, so this crystal is radioactive.", "DFT can miss strong correlation in the 5f bands of neptunium, so the real states at the Fermi level may be quite different.", "r²SCAN can give a metal moments that are too large, or that the real one lacks, and can choose the wrong order."], "values": {"formation_energy_eV_per_atom": -1.412, "energy_above_hull_meV_per_atom": 8, "cohesive_energy_eV_per_atom": 5.45, "band_gap_eV": 0.0, "states_at_fermi_level_per_eV_per_atom": 0.39, "unenhanced_sommerfeld_coefficient_mJ_per_K2_per_mol_of_atoms": 0.92, "density_g_per_cm3": 9.62, "volume_Å3_per_atom": 21.21, "magnetic_order": "ferromagnetic", "kind_of_order_is_decided_in_this_method": true, "net_moment_μB_per_formula_unit": 2.95, "formation_energy_with_spin_orbit_eV_per_atom": -1.445, "band_gap_with_spin_orbit_eV": 0.0, "states_at_fermi_level_with_spin_orbit_per_eV_per_atom": 0.44, "dimensions_of_bonding": 3, "is_polar": true, "nearest_neighbours_Å": {"Np–N": 2.22, "Ce–N": 2.29, "Ce–Bi": 3.62}, "neighbours": {"Ce": "4 N at 2.29 Å, 4 Np at 3.56 Å, 4 Bi at 3.62 Å and 4 Ce at 3.94 Å", "Bi": "4 Ce at 3.62 Å and 4 Np at 3.62 Å", "Np": "4 N at 2.22 Å, 4 Ce at 3.56 Å and 4 Bi at 3.62 Å", "N": "2 Np at 2.22 Å and 2 Ce at 2.29 Å"}, "shortest_distances_of_other_pairs_Å": {"Bi–Bi": 3.94, "Np–Np": 3.94}, "lowest_mixture_of_other_formulas": [{"formula": "Ce2BiN2", "space_group": "I4/mmm", "share_of_atoms": 0.5, "formation_energy_eV_per_atom": -1.48, "structure_is_by_analogy": true}, {"formula": "BiNp2N2", "space_group": "I4/mmm", "share_of_atoms": 0.5, "formation_energy_eV_per_atom": -1.36, "structure_is_by_analogy": true}], "energy_above_that_mixture_meV_per_atom": 8}, "structure": {"cell": {"a": 3.939, "c": 13.669}, "sites": [["Ce", "2a", 0, 0, 0], ["Bi", "2a", 0, 0, 0.3309], ["Np", "2a", 0, 0, 0.6617], ["N", "4b", 0, 0.5, 0.0862]], "relaxed_in": "r²SCAN", "before_relaxation": {"source": "a calculated one from the Alexandria database", "left_out_as_compressed": true, "compared_with": "the relaxed cell, which is over 3% larger"}}, "notes_on_the_results": {"notes": ["Through its 4 N, Ce shares edges with 4 Np, and corners with 4 Ce (Ce–N–Ce 118°). Through its 4 N, Np shares edges with 4 Ce, and corners with 4 Np (Np–N–Np 125°). That count leaves out Bi.", "The formation energy is relative to fcc Ce, rhombohedral Bi, α-Np and N₂ molecules."]}, "run_times": {"relaxation_and_ground_state": ["The learned potential PET-OMat, first guess at the structure, which DFT may not use (5 atoms): 14 s on 4 vCPUs (AMD EPYC).", "r²SCAN single point, 20 runs: from 34 s (5 atoms, 400 k-points, light settings) to 7.4 min (10 atoms, 200 k-points, spin-polarised, light settings) on 4 vCPUs (Intel Xeon), summing to 37 min.", "r²SCAN single point, 3 runs (10 atoms, spin-polarised): from 64 s (288 k-points, light settings) to 9.5 min (480 k-points) on 16 vCPUs (Intel Xeon), summing to 15 min.", "r²SCAN relaxation (5 atoms, 400 k-points, spin-polarised, 7 steps): 4.9 min on 4 vCPUs (Intel Xeon).", "r²SCAN relaxation, 5 runs (spin-polarised): from 3.0 min (5 atoms, 400 k-points, 10 steps) to 15 min (10 atoms, 200 k-points, 18 steps) on 16 vCPUs (Intel Xeon), summing to 31 min.", "r²SCAN relaxation (10 atoms, 468 k-points, spin-polarised, 5 steps): 29 min on 32 vCPUs (Intel Xeon).", "r²SCAN relaxation, with its SCF unconverged (10 atoms, 468 k-points, spin-polarised): 9.4 min on 16 vCPUs (Intel Xeon).", "r²SCAN single point with band energies (5 atoms, 972 k-points, bands at 322 k-points, spin-polarised): 87 s on 16 vCPUs (Intel Xeon).", "r²SCAN single point with density of states (5 atoms, 189 k-points, 1,512-point k-mesh for the density of states, spin-polarised): 56 s on 16 vCPUs (Intel Xeon).", "r²SCAN+SOC single point with density of states (5 atoms, 189 k-points, 1,512-point k-mesh for the density of states): 2.1 min on 16 vCPUs (Intel Xeon).", "Together these used 34 vCPU-hours."]}}